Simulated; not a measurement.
{"property": "capture of carriers at a defect's level", "host": "monoclinic HfO₂", "formula": "HfO2", "space_group": "P2_1/c", "defect": "Co on a site of Hf", "symbol": "Co_Hf", "level": "(0/-1)", "series": ["Capture at the levels of Co_Hf in monoclinic HfO₂", "Capture at the (0/-1) level of Co_Hf in monoclinic HfO₂, alone and with a neighbouring defect", "Capture at the (0/-1) level of defects on a site of Hf in monoclinic HfO₂", "Capture at the (0/-1) level of Co on a cation's site, in several hosts"], "method": "Every value is calculated by DFT, and not measured, in our plane-wave PAW DFT code. Each is under its method's name: the screened hybrid HSE06; DD-r²SCAN, which is r²SCAN with a share of 1/ε∞ = 0.22 of unscreened exact exchange; the middle-range hybrid HISS; or plain r²SCAN, whose gap is too narrow. The cell has 144 sites, on r²SCAN's lattice, with one mean-value k-point and smooth cutoffs centred on 510 eV (HSE06 and HISS) and 540 eV (DD-r²SCAN and r²SCAN). Each charge's start came from a search of many sites, shapes and spins in r²SCAN and HSE06. HSE06 relaxed those starts. To find two states that a downhill path joins, one charge's structure is then given the other charge and relaxed. Each method relaxed both states at those spins, and followed each along the line through the minima, with closed shells kept unpolarised. Lower electronic states were searched for at both minima's structures, and not at the other points. The points take a looser SCF tolerance than the default, which moved a test's energy by under 0.2 meV. Where the carrier leaves its orbital on the defect, the difference of the two curves is extended as a straight line. Levels have Kumagai and Oba's correction (Phys. Rev. B 89, 195205), and count from that method's own band edges. The ions beyond the cell are added, as a second vibration that a point charge displaces, to the relaxation energies, Huang–Rhys factors, light, barriers and cross-sections. Cross-sections follow Alkauskas, Yan and Van de Walle (Phys. Rev. B 90, 075202), on each method's anharmonic curves. All take HSE06's electron–phonon coupling with the bands within 26 meV of the edge, uncorrected for the cell's charge, and a point charge's Sommerfeld factor at HSE06's harmonic mean mass. That analysis is by our own code. There is no spin–orbit coupling, dispersion term, vibrational entropy or narrowing of the gap by vibrations.", "lab_check": {"result": "This kind missed most of the marks that were set before it was compared with measurements. Only its levels passed. The figures are HSE06's, mostly for Si, Ge and GaN, and no gate oxide or silicon nitride was checked.", "levels": "Passed in HSE06 and DD-r²SCAN, and missed in the other two. 55 of 57 were found, and missed by 0.13 eV on average (10% of the gap), and by up to 0.67. DD-r²SCAN's missed by 0.13, HISS's by 0.18 and r²SCAN's by 0.28. Differences within a host missed by 0.14 eV, which is 90% of their mean size, though those over 0.2 eV had the right sign in 93% of pairs. The only three in oxides (Ga₂O₃ and ZnO) were all about 0.4 eV too shallow (34 to 71% of their depth). HSE06's gaps of GaN and AlN are 8% too narrow, and the other hybrids' 5 to 16% too wide. Oxides' gaps may be further off.", "relaxation_energies": "Missed. 20 were too large by 0.17 eV on average (53% of the measured mean), as an offset and not a factor, and the other hybrids' were larger still. In GaN about 0.07 eV of that comes from how the measured ones are defined. Changes within a host were good to 28%, and those over 0.1 eV had the right sign in 96% of pairs. Ten phonon energies were 37% too low, largely as they leave out the ions beyond the cell.", "light": "Missed. All 16 energies were too low, by 0.45 eV on average (17%; DD-r²SCAN's missed by 12% and HISS's by 11%) and by up to 1.3 in ZnO, though changes over 0.2 eV within a host all had the right sign. Ten widths in GaN were within 11% on average, but their order was unreliable.", "cross_sections": "Missed badly. 30 of 44 got a value. The 16 that release under three times their relaxation energy were off by a median factor of 10, and by up to 10⁵. The other 14 were off by a median factor of about 6,000, and by up to 10¹⁰ or more, nearly all too low, as were all 7 at attractive centres.", "barriers": "Missed. The cross-sections' own had a value for only 11, which missed by 0.02 eV on average, or as much as their size. Of the 16 classical barriers on the curves, 8 were under 0.1 eV, and the rest were 0.12 to 2.3 eV. So a high barrier or a small cross-section here doesn't show that the real capture is slow."}, "known_error": "A random sample, of 69 levels of 25 defects, was repeated in HSE06 in a cell about twice as large, at one k-point. In gaps over 2 eV the levels moved by 0.3% of the gap on average, the relaxation energies by 1.5% of their mean and the barriers by 5% of theirs. In narrower gaps those were 1.3%, 7% and 27%, the last mostly in a few cases. Cross-sections typically moved under twofold, but at worst by over 10⁵ (in Ge). By the later, fuller set of those repeats, about one in nine distances between the minima, and one in seven Huang–Rhys factors, moved by 10% or more. Searching 26 crossings in all coordinates changed their barriers by about 20% of their mean, and lowered 5 by over 0.1 eV. In a small cell, VASP's HSE06 repeated 172 sums of the two relaxation energies to 0.3% of their mean in the wider gaps, and to 0.5% in the narrower. In one more it ended in another electronic state, and was 55% higher. A barrier that rests on an extended curve is rough. Searching 47 defects again, with three times the random moves, found a state that was over 0.1 eV lower at 5 of their 154 stable charges (3%), all in oxides.", "definitions": "Q is the mass-weighted distance along the straight line from the higher charge's minimum (x = 0) to the lower's (x = 1). A charge's relaxation energy is its energy at the other's structure above its own minimum. Its phonon energy is from the cell's curvature along Q about that minimum, and its Huang–Rhys factor counts the phonons in its relaxation. A barrier on the curves is the least classical energy at which the two states meet, with the carrier at its band's edge. Tunnelling or a crossing off the line can make a real activation energy far lower, and a repulsive centre's field adds to it. Marcus's is (released − λ)²/4λ, for the mean relaxation energy λ, where the two are within twofold. A capture is inverted if it releases more than the final charge's relaxation energy. Light's energies are vertical ones, between the level and that band's edge. They're given where they lie in the gap and both charges keep the carrier on the defect, and don't show that it glows. A width is at half height, for a Gaussian. It takes one vibration along the line for all those in the cell, and so is narrower than they would give wherever soft and stiff ones both take part. A cross-section is for direct capture by many phonons alone, into one final structure, and is the coefficient over √(3kT/m), with the density-of-states mass. It leaves out capture through excited or hydrogen-like states, other vibrations, Auger capture and light, so a real one can be far larger. The carrier is taken to be in its band, though many oxides trap holes by themselves. A host's atom between the sites, with an empty site beside it, has sometimes just swung aside by about 1 Å, with its bonds whole. A small v is a vacancy.", "notes_with_values_in_HSE06_unless_they_name_another_method": ["In this host HSE06 traps a hole with no defect, about 0.11 eV from its band's edge. So a defect binds one only by as much as its level is deeper than that.", "Some of these results are doubtful; see the notes after them."], "band_gap_eV": {"HSE06": 5.72, "DD-r²SCAN": 6.58, "HISS": 6.58, "r²SCAN": 4.59}, "level_above_valence_band_eV": {"HSE06": 0.82, "DD-r²SCAN": 1.34, "HISS": 1.39, "r²SCAN": 0.57}, "distance_between_the_minima_u½Å": {"HSE06": 3.28, "DD-r²SCAN": 3.42, "HISS": 3.57, "r²SCAN": 1.6}, "longest_move_of_an_atom_Å": {"HSE06": 0.25, "DD-r²SCAN": 0.24, "HISS": 0.26, "r²SCAN": 0.09}, "part_of_each_relaxation_energy_from_ions_beyond_the_cell_eV": 0.28, "states": [{"charge": 0, "net_spin_μB": 5, "structure_in_HSE06": "One Co lies on a 7-fold site of Hf, with 6 O at 1.84 to 2.13 Å.", "relaxation_is_a_rough_one_from_an_extended_curve_in": "HSE06 and DD-r²SCAN", "relaxation_energy_eV": {"HSE06": 1.02, "DD-r²SCAN": 1.23, "HISS": 1.39, "r²SCAN": 0.61}, "phonon_energy_meV": {"HSE06": 27, "DD-r²SCAN": 27, "HISS": 28, "r²SCAN": 34}, "Huang_Rhys_factor": {"HSE06": 31.0, "DD-r²SCAN": 38.0, "HISS": 43.0, "r²SCAN": 13.0}}, {"charge": -1, "net_spin_μB": 4, "structure_in_HSE06": "One Co lies on a 7-fold site of Hf, with 6 O at 1.90 to 2.29 Å.", "relaxation_energy_eV": {"HSE06": 1.29, "DD-r²SCAN": 1.38, "HISS": 1.47, "r²SCAN": 0.66}, "phonon_energy_meV": {"HSE06": 30, "DD-r²SCAN": 29, "HISS": 29, "r²SCAN": 35}, "Huang_Rhys_factor": {"HSE06": 38.0, "DD-r²SCAN": 41.0, "HISS": 44.0, "r²SCAN": 14.0}}], "electron_capture": {"reaction": "Co_Hf(0) + e⁻ → Co_Hf(-1)", "centre": "neutral", "energy_released_eV": {"HSE06": 4.9, "DD-r²SCAN": 5.24, "HISS": 5.18, "r²SCAN": 4.02}, "barrier_rests_on_an_extended_curve_in": "HSE06, DD-r²SCAN, HISS and r²SCAN", "barrier_on_the_curves_eV": {"HSE06": "over 2.5", "DD-r²SCAN": "over 2.5", "HISS": "over 2.5", "r²SCAN": "over 2.5"}, "Marcus's_barrier_eV": {"HSE06": "over 2.5", "DD-r²SCAN": "over 2.5", "HISS": 2.46, "r²SCAN": "over 2.5"}, "emitted_light_eV": {"HSE06": 3.6, "DD-r²SCAN": 3.86, "HISS": 3.72, "r²SCAN": 3.36}, "its_width_at_0_K_eV": {"HSE06": 0.53, "DD-r²SCAN": 0.54, "HISS": 0.55, "r²SCAN": 0.46}, "absorbed_light_that_frees_the_carrier_eV": {"HISS": 6.57}, "doubts_on_the_cross_section": "In HSE06 the capture releases over three times its relaxation energy, where one vibration gives far too little, and other routes usually take over. The coupling along the line is very weak, as it is where symmetry forbids it, so other vibrations, or a band just past the edge, may carry the capture.", "direct_multiphonon_cross_section_at_300_K_cm²": {"HSE06": "under 1e-24", "DD-r²SCAN": "under 1e-24", "HISS": "under 1e-24"}, "in_HSE06": {"coupling_eV_per_u½Å": 0.0013, "coupling_taken_at": "Co_Hf(0)", "Sommerfeld_factor_at_300_K": 1.0}}, "hole_capture": {"reaction": "Co_Hf(-1) + h⁺ → Co_Hf(0)", "centre": "attractive", "energy_released_eV": {"HSE06": 0.82, "DD-r²SCAN": 1.34, "HISS": 1.39, "r²SCAN": 0.57}, "barrier_rests_on_an_extended_curve_in": "HSE06 and DD-r²SCAN", "barrier_on_the_curves_eV": {"HSE06": 0.01, "DD-r²SCAN": 0.0, "HISS": 0.0, "r²SCAN": 0.0}, "Marcus's_barrier_eV": {"HSE06": 0.02, "DD-r²SCAN": 0.0, "HISS": 0.0, "r²SCAN": 0.0}, "absorbed_light_that_frees_the_carrier_eV": {"HSE06": 2.12, "DD-r²SCAN": 2.72, "HISS": 2.86, "r²SCAN": 1.23}, "doubts_on_the_cross_section": "A value over 1.4e-14 cm² passes what s-wave scattering allows at 300 K, so it only shows that the capture is very fast.", "direct_multiphonon_cross_section_at_300_K_cm²": {"HSE06": 5.2e-13, "DD-r²SCAN": 7.5e-13, "HISS": 9e-13}, "its_range_among_the_hybrids_in_decades": 0.2, "in_HSE06": {"coupling_eV_per_u½Å": 0.035, "coupling_taken_at": "Co_Hf(0)", "Sommerfeld_factor_at_300_K": 15.0, "coefficient_at_300_K_cm³_per_s": 3.5e-06, "cross_section_cm²": {"150 K": 1.1e-12, "450 K": 3.2e-13}, "its_activation_energy_near_300_K_eV": -0.03}}, "agreement_between_methods": {"the_level_lies": {"in the gap's lower half": "HSE06, DD-r²SCAN, HISS and r²SCAN"}, "the_lower_barrier_on_the_curves_is": {"the hole's": "HSE06, DD-r²SCAN, HISS and r²SCAN"}, "the_electron's_capture_is": {"inverted": "HSE06, DD-r²SCAN, HISS and r²SCAN"}, "the_hole's_capture_is": {"not inverted": "HSE06 and r²SCAN", "inverted": "DD-r²SCAN and HISS"}, "range_of_λ_among_the_hybrids_as_percent_of_its_mean": 21}, "atoms_in_HSE06": {"orbital_that_takes_the_carrier": "By Löwdin's projections at x = 0.5 and one k-point, which can make like atoms differ, it has 59% on O5 (mostly p), 8% on O1 (mostly p) and 7% on Co1 (mostly d), and 3% on the half of the atoms that is furthest from the defect.", "bonds_and_near_distances_that_change_most_Å_from_0_to_-1": ["O2–Co1 2.051 → 2.295", "O5–Co1 2.124 → 1.934", "Hf2–O5 2.224 → 2.067", "O1–O5 2.68 → 2.82", "Hf1–O5 2.258 → 2.126", "O6–Co1 2.131 → 2.248", "Hf2–O9 2.098 → 2.187"], "columns": "atom | place at x = 0, in Å from the defect's middle | move to x = 1, in Å | moments at x = 0 and 1, in μB | Bader charges likewise", "nearest_atoms": ["Co1 | 0.00 0.00 0.00 | 0.10 0.21 -0.10 | 3.20 3.19 | 1.81 1.81", "O1 | 1.62 -0.87 0.08 | 0.01 -0.04 0.01 | 0.29 0.18 | -1.23 -1.28", "O2 | -1.13 -1.39 1.01 | 0.00 0.01 0.00 | 0.08 0.04 | -1.36 -1.37", "O3 | 0.74 0.87 1.70 | -0.01 0.00 -0.01 | 0.12 0.13 | -1.30 -1.30", "O4 | -1.54 1.24 0.72 | -0.02 0.05 0.03 | 0.10 0.08 | -1.37 -1.38", "O5 | 1.10 1.57 -0.91 | -0.04 0.10 0.00 | 0.86 0.16 | -0.81 -1.29", "O6 | -0.71 -1.22 -1.60 | 0.03 -0.02 -0.03 | 0.07 0.06 | -1.37 -1.37", "O7 | -1.25 1.37 -1.99 | -0.01 -0.04 0.04 | 0.02 0.03 | -1.36 -1.37", "Hf1 | 0.33 2.37 -2.88 | 0.03 -0.04 0.07 | 0.01 0.01 | 2.76 2.76", "O8 | 1.56 0.86 -3.50 | 0.01 -0.01 -0.05 | 0.04 0.00 | -1.34 -1.36", "Hf2 | 2.92 2.82 -0.64 | -0.12 -0.06 -0.01 | 0.01 0.01 | 2.76 2.77", "O9 | 4.42 3.91 -1.61 | -0.02 -0.02 0.00 | 0.00 0.00 | -1.40 -1.41"]}, "curves_in_HSE06": {"columns": "x | Q in u½Å | the cell's energy in eV above its own minimum, of Co_Hf(0) | of Co_Hf(-1). Brackets mark a point that the curve leaves out, as one charge's electrons are changing their state there or before it, and a dash one that wasn't obtained.", "points": ["-1.54 | -5.05 | 2.624 | –", "-1.16 | -3.80 | 1.418 | (4.129)", "-0.78 | -2.57 | 0.616 | 3.081", "-0.40 | -1.32 | 0.156 | 1.935", "0.00 | 0.00 | 0.000 | 1.009", "0.25 | 0.82 | 0.056 | 0.580", "0.50 | 1.64 | 0.211 | 0.265", "0.75 | 2.46 | 0.437 | 0.068", "1.00 | 3.28 | (0.617) | 0.000", "1.36 | 4.46 | (0.810) | 0.154", "1.71 | 5.59 | – | 0.619", "2.04 | 6.70 | – | 1.421", "2.38 | 7.81 | – | 2.624"]}, "host_crystal": {"primitive_cell_Å": ["5.1136 0.0000 -0.0068", "0.0000 5.1816 0.0000", "-0.8647 0.0000 5.2237"], "supercell_matrix": [[-1, 2, -1], [1, 2, 1], [2, -1, -1]], "nearest_image_Å": 12.4, "means_over_directions_in_r²SCAN": {"optical_permittivity": 4.55, "static_permittivity": 17.6, "mean_longitudinal_optical_phonon_meV": 83}, "masses_of_one_band_and_valley_in_HSE06": {"electron": {"density_of_states": 1.6, "harmonic_mean": 1.3}, "hole": {"density_of_states": 3.1, "harmonic_mean": 2.7}}}, "notes_on_the_results": {"notes_with_values_in_HSE06_unless_they_name_another_method": ["The search for starts, in HSE06 or r²SCAN, met a state well under its own lowest Co_Hf(0), at this charge or another, in which the host had rearranged further or another defect had formed. That state wasn't taken as a start.", "In r²SCAN the search's lowest Co_Hf(0) had a net spin of 1 μB, but that method's values here are at HSE06's spin.", "In r²SCAN an atom ended over 0.25 Å from its start, so the values are for another structure than HSE06's."]}, "run_times": ["HSE06 relaxation and search for lower electronic states in our DFT code, 3 runs (144 atoms): 72 to 103 s each on one H100.", "HSE06 in our DFT code: both charges' relaxations, the points of both curves, and the searches for lower electronic states (144 atoms): 508 s on one H100.", "HSE06 relaxation of the perfect supercell, and band edges in the primitive cell, in our DFT code (144 atoms): 19 s on one H200.", "HSE06 electron–phonon couplings with the band edges in our DFT code (144 atoms): 297 s on one H100.", "DD-r²SCAN in our DFT code: both charges' relaxations, the points of both curves, and the searches for lower electronic states (144 atoms): 614 s on one H100.", "DD-r²SCAN relaxation of the perfect supercell, and band edges in the primitive cell, in our DFT code (144 atoms): 17 s on one H200.", "HISS in our DFT code: both charges' relaxations, the points of both curves, and the searches for lower electronic states (144 atoms): 515 s on one H100.", "HISS relaxation of the perfect supercell, and band edges in the primitive cell, in our DFT code (144 atoms): 49 s on one H200.", "r²SCAN in our DFT code: both charges' relaxations, the points of both curves, and the searches for lower electronic states (144 atoms): 5,966 s on 32 vCPUs (Intel Xeon).", "r²SCAN relaxation of the perfect supercell, and band edges in the primitive cell, in our DFT code (144 atoms): 20 s on 32 vCPUs (AMD EPYC)."]}